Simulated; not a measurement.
{"formula": "NaMnSn2Cl8", "space_group": "P2/m", "property": "magnetic ground state among collinear orders", "method": {"name": "r²SCAN+U+rVV10 (U = 1.7 eV on Mn)", "program": "dft", "known_error": "On oxides and halides with a U in our tests, it told rightly whether a magnet has a net moment or is an antiferromagnet in 158 of 184, missed measured ordered moments by 0.3 μB on average, and gave an order to 10 of 11 that really have none. Its competing phases and elements may have used any of our builds. Put on one zero, their energies agreed within 0.13 meV per atom in nine of ten, but about one magnetic run in fifty ended in another state."}, "notes": ["The moments are spins alone, and a site's is that within a sphere whose radius is about 0.4 of its atom's shortest bond.", "A label such as Cl3 counts that element's sites, in the structure's order.", "The values with spin–orbit coupling rest on a further run, with no atom moved and the spins started along c. All the others leave it out."], "caution": "Some of these results are doubtful; see the notes after them.", "structure": {"cell": {"a": 6.081, "b": 8.11, "c": 6.346, "beta": 91.65}, "sites": [["Na", "1a", 0, 0, 0], ["Mn", "1b", 0, 0.5, 0], ["Sn", "2l", 0.5, 0.254, 0.5], ["Cl", "2m", 0.2701, 0, 0.6564], ["Cl", "2n", 0.2409, 0.5, 0.6813], ["Cl", "4o", 0.2285, 0.2709, 0.1572]], "relaxed_in": "r²SCAN+U+rVV10 (U = 1.7 eV on Mn)", "starting_structure": "a calculated one from the Alexandria database"}, "values": {"magnetic_order": "antiferromagnetic", "kind_of_order_is_decided_in_this_method": false, "net_moment_μB_per_formula_unit": 0.0, "site_moments_μB": {"Mn": [4.41, -4.41], "Sn": [0.08, -0.08], "Cl3": [0.03, -0.03], "Cl2": [0.05, -0.05]}, "with_spin_orbit": {"sizes_of_spin_moments_μB": {"Mn": 4.41}}, "without_it_on_the_same_k_points": {"sizes_of_spin_moments_μB": {"Mn": 4.41}}, "list_of_orders": [{"order": "the ground state's order (spins opposed in none of the Mn–Mn pairs at 6.09 Å, none at 6.36 Å and all at 8.08 Å)", "energy_meV_per_magnetic_atom": -6.7}, {"order": "spins opposed in none of the Mn–Mn pairs at 6.09 Å, none at 6.36 Å and half at 8.08 Å", "energy_meV_per_magnetic_atom": -2.4}, {"order": "parallel spins", "energy_meV_per_magnetic_atom": 0}, {"order": "spins opposed in all of the Mn–Mn pairs at 6.09 Å, all at 6.36 Å and none at 8.08 Å", "energy_meV_per_magnetic_atom": 53}]}, "ground_state": {"method": "r²SCAN+U+rVV10", "program": "dft", "energy_above_hull_meV_per_atom": 104}, "notes_on_the_results": {"notes": ["By their coarse meshes of k-points, the list's energies can be several meV off.", "The crystal's relaxation began in space group P-1 with 12 atoms in the primitive cell, and ended within 0.03 Å of the higher symmetry of space group P2/m.", "The magnetic order is undecided, since the lowest states are too close to rank with confidence. One of them has a net moment of 4.0 μB per formula unit, and the values are for another. Spins are parallel out to 6.35 Å, and opposed in all of the Mn–Mn pairs at 8.11 Å and in none at 8.66 Å. The spins form alternating (010) layers, 8.1 Å apart. With its spins parallel, the net moment is 4.05 μB per formula unit, which counts the spin outside the spheres too.", "This is the lowest state found from 13 collinear starts. The list's distances and energies, per Mn, are from rougher runs with fewer k-points, on the structure relaxed from parallel spins. With the two compared states relaxed and with the full k-points, this state lies 1.7 meV per Mn below parallel spins. The list leaves out further states, from +54 up.", "The electrons with a U may settle in several states, and this is the lowest that a search found in this cell.", "The ground state's Fermi level lies about 0.4 eV below a gap of about 2.6 eV, with 2 holes between them for every 24 atoms.", "The crystal comes out as a metal with its U, which suits insulators: a U favours moments, and an order of charges or orbitals that would open a gap can be missed."]}}